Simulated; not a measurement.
{"formula": "La5AgIn4", "space_group": "P4/mmm", "property": "magnetic ground state among collinear orders", "method": {"name": "r²SCAN", "program": "dft", "known_error": "On metals with no moment on V to Ni or in an f shell in our tests, it told rightly whether a magnet has a net moment or is an antiferromagnet in 4 of 7, gave moments to 7 of 18 that have no magnetic order, and made weak magnets' moments several times too large. Its competing phases and elements may have used any of our builds. Put on one zero, their energies agreed within 0.13 meV per atom in nine of ten, but about one magnetic run in fifty ended in another state."}, "notes": ["The moments are spins alone, and a site's is that within a sphere whose radius is about 0.4 of its atom's shortest bond.", "A label such as La1 counts that element's sites, in the structure's order."], "caution": "Some of these results are doubtful; see the notes after them.", "structure": {"cell": {"a": 3.754, "c": 21.474}, "sites": [["La", "1a", 0, 0, 0], ["La", "2g", 0, 0, 0.2044], ["La", "2g", 0, 0, 0.4074], ["Ag", "1d", 0.5, 0.5, 0.5], ["In", "2h", 0.5, 0.5, 0.1027], ["In", "2h", 0.5, 0.5, 0.3085]], "relaxed_in": "r²SCAN", "starting_structure": "a calculated one from the Alexandria database"}, "values": {"magnetic_order": "ferrimagnetic", "kind_of_order_is_decided_in_this_method": false, "net_moment_μB_per_formula_unit": 0.24, "magnetisation_T": 0.009, "site_moments_μB": {"La1": 0.13, "La2": -0.12, "La3": 0.11}, "spin_polarisation_at_fermi_level_percent": -1, "list_of_orders": [{"order": "weak moments", "energy_meV_per_magnetic_atom": 0}, {"order": "no moments", "energy_meV_per_magnetic_atom": 3.9}]}, "ground_state": {"method": "r²SCAN", "program": "dft", "energy_above_hull_meV_per_atom": 20}, "notes_on_the_results": {"notes": ["By their coarse meshes of k-points, the list's energies can be several meV off.", "The polarisation is averaged over about 0.1 eV, and is negative since it favours the minority spin.", "The magnetic order is undecided, since the lowest states are too close to rank with confidence. The values are for one of them. Spins are parallel out to 3.98 Å, and opposed in all of the La2–La3 pairs at 4.36 Å and in all of the La1–La2 pairs at 4.39 Å. DFT often gives a metal weak moments that the real one lacks, so this one's may not be real.", "No state is clearly lower than this one, of those found from eight collinear starts. The list's distances and energies, per La, are from rougher runs with fewer k-points, on the structure relaxed from parallel spins. With the full k-points, and relaxed only where that promised a gain, the best other state whose large spins aren't parallel, which has no moments, lies 3.6 meV per La higher. One rougher run, whose opposed spins are slight within the atomic spheres, ended 0.9 meV per La above parallel spins, and isn't counted among the other states."]}}